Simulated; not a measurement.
{"formula": "ScNiAl4", "space_group": "Pmma", "property": "plasma frequency and Fermi velocity", "method": {"name": "r²SCAN", "program": "The DFT code and BoltzTraP2 26.3.1", "known_error": "In our tests on 28 metals, its plasma frequencies missed the measured ones by 13% in the median and were mostly too high, most of all in the magnets Fe and FeSn, at 1.7 and 2.6 times the measured."}, "notes": ["BoltzTraP2 interpolated the bands from 1232 irreducible k-points. The sums over the Fermi surface are at 300 K, without spin–orbit coupling. The plasma frequency is Drude's, unscreened. All electrons are taken to have one mean free path λ, which isn't calculated. Correlations that make electrons heavier are left out."], "caution": "The crystal's structure or ground state is in some doubt; see the notes after the results.", "values": {"plasma_frequency_eV": 3.29, "rms_fermi_velocity_1e5_m_per_s": 3.41, "resistivity_times_mean_free_path_1e-16_ohm_m2": 17.5, "lowest_plasma_frequency_eV": 2.97, "highest_plasma_frequency_eV": 3.51, "resistivity_times_mean_free_path_along_best_axis_1e-16_ohm_m2": 15.2, "resistivity_times_mean_free_path_along_worst_axis_1e-16_ohm_m2": 22.5}, "structure": {"cell": {"a": 7.597, "b": 3.862, "c": 6.557}, "sites": [["Sc", "2e", 0.25, 0, 0.3776], ["Ni", "2e", 0.25, 0, 0.8034], ["Al", "2a", 0, 0, 0], ["Al", "2f", 0.25, 0.5, 0.0513], ["Al", "4j", 0.068, 0.5, 0.6857]], "relaxed_in": "r²SCAN", "starting_structure": "a calculated one from the Alexandria database"}, "ground_state": {"method": "r²SCAN", "program": "dft", "energy_above_hull_meV_per_atom": 93, "magnetic_order": "none"}, "notes_on_the_results": {"notes": ["The plasma frequency is 3.51 eV along a, 3.35 along b and 2.97 along c, with a root mean square of 3.29. On their own k-mesh, these sums have 0.57 states per eV and atom at the Fermi level.", "The resistivity times λ is 15.2 × 10⁻¹⁶ Ω m² along a, 16.3 along b and 22.5 along c, with a harmonic mean of 17.5.", "The remaining notes are on the crystal's structure and ground state.", "Another structure of this formula, one built by analogy with a form of LuNiAl₄, in space group Cmcm, lies 61 meV per atom below the crystal."]}, "run_times": {"this_property": ["r²SCAN single point with band energies, 7 runs (12 atoms, 240 k-points): from 7 s (bands at 81 k-points) to 57 s (bands at 1,232 k-points) on 16 vCPUs (Intel Xeon), summing to 2.2 min.", "BoltzTraP2, band interpolation and Boltzmann transport, 4 runs (12 atoms, 7 bands): from 4 s (81 irreducible k-points) to 10 s (1,232 irreducible k-points) on 4 vCPUs (AMD EPYC), summing to 24 s.", "Together these used 36 vCPU-minutes."]}}